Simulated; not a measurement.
{"material": "amorphous SiO₂/largely crystalline HfO₂ with an oxide layer of 50% B and 50% Ba, at 10.9×10¹⁴ cations/cm²", "family": "thinner and thicker dipole layers between amorphous silica and largely crystalline hafnia", "design": {"dopant": "B", "codopant": "Ba", "share": 50, "cations": 12}, "added_cations_1e14_per_cm2": {"B": 5.44, "Ba": 5.44}, "method": "Learned potentials made this structure. NEP89 quenched the two films, and PET-MAD relaxed them, and then, with every mass set to 25 u, melted the middle of the stack at 5000 K, held it at 3200 K for 4.5 ps, cooled it to 1400 K in 9 ps and then to 100 K, and relaxed it. r²SCAN at 500 eV (PAW, Γ point, dipole correction) then relaxed it for up to 12 steps, towards 0.12 eV/Å. Atoms tagged 0 stayed where the potentials put them, and those tagged 2 moved as one body. The undoped stacks' and crystalline oxides' values were calculated beforehand in the DFT code, with the same PAW files. A threshold shift is the vacuum step of a blank, which is the same stack with a layer of HfO₂, less this stack's. The blank's layer has as many cations as this one. What HSE06 adds to the blank is taken from a blank with eight. No cell was tested for whether bonds still join the silica to the hafnia.", "check_against_measurements": "At this dose the method failed its check. With La, Al and Y, mean shifts from the blank were 0.37 V off, where predicting no shift gives 0.29, though the three came out in the measured order. From the stack with no layer, which wasn't the check's zero, they were 0.20 V off. The measured values were interpolated or scaled from other doses, and the other elements and quantities are unchecked at this one. No measured shift was compared for B. No measured shift was compared for Ba.", "limits": "There is no silicon channel, gate metal or fixed charge, and the layer was put at the interface by hand. The potentials have no explicit long-range electrostatics. PET-MAD's energies favour large dipoles more than r²SCAN's do, so it probably exaggerates differences between layers. The slab's free faces can set its gap. The melt's height is fixed by an assumed volume for each oxide, which the added thickness mostly repeats.", "note": "This is one small glass. Its step scatters from glass to glass by 0.6 to 1.2 V, depending on the layer, so only the mean of many is a prediction. A state's shares are as the DFT code divides it among the atoms, and another division would give other shares.", "zero_of_the_shifts": "The blank only adds HfO₂ to HfO₂, which should shift nothing, yet its vacuum step lies 0.41 ± 0.05 V from that of the stack with no layer, for an unknown cause. So the zero of these shifts is unsure by about that much, and those from the blank were mostly more negative than the measured ones.", "threshold_shift_of_all_cells_V": {"mean": -1.171, "standard_error": 0.091, "cells": 126, "mean_from_the_stack_with_no_layer": -0.758}, "r2SCAN": {"vacuum_step_hafnia_less_silica_eV": 0.807, "slab_gap_eV": 3.325, "highest_filled_state_shares": {"Si": 0.0, "O": 0.95, "Hf": 0.03, "B": 0.0, "Ba": 0.02}, "lowest_empty_state_shares": {"Si": 0.22, "O": 0.72, "Hf": 0.0, "B": 0.01, "Ba": 0.05}, "threshold_shift_V": -2.72, "largest_force_left_eV_per_angstrom": 0.071, "dopants": {"B": {"effective_coordination_number": 2.92, "oxygen_bond_angstrom": 1.368, "share_of_its_oxygens_on_Si": 0.33, "share_of_its_oxygens_on_Hf": 0.5}, "Ba": {"effective_coordination_number": 5.66, "oxygen_bond_angstrom": 2.691, "share_of_its_oxygens_on_Si": 0.39, "share_of_its_oxygens_on_Hf": 0.54}}, "Si_O_Si_bridges": 43, "oxygens_on_one_Si": 10, "O_O_bonds": 0}, "structure_from_the_learned_potentials": {"cell_angstrom": [10.5, 10.5, 31.0], "elements": "Si O Si O O O O O O Si O O O O Si Si O Si O Si O O O O Si O Si Si O O Si O O Si Si Si O O O Si O Si O O O Si Si Si Si O O O O O O O O O O O Si Si O O Si O O Si O O O O O O O Hf Hf O O Hf O O O Hf O O Hf O Hf O O Hf O Hf O O Hf Hf O O Hf O O Hf O O O O Hf Hf Hf O O O O O Hf O Hf O O O O O O O O Hf Hf O O O Hf Hf Hf O O O O O O Hf Hf O B O O O B B Ba O Ba B B Ba B O O O O O O O O O O Ba Ba Ba O", "tags": "000101000011010100011110011110011111011001010010000110010001110111100011112121111121212121212111112212112121222211122122222112111221221212221222111111111111111111111111111", "positions_angstrom": [[9.522, 5.212, 6.667], [1.116, 10.161, 7.877], [8.882, 2.516, 6.66], [3.171, 9.608, 12.017], [2.77, 6.05, 5.834], [8.383, 2.768, 13.072], [8.828, 3.955, 5.883], [6.67, 3.954, 9.233], [2.35, 8.626, 5.952], [1.227, 9.735, 6.287], [0.407, 8.111, 12.977], [9.321, 5.971, 13.278], [7.623, 1.512, 6.393], [4.628, 8.124, 10.459], [9.323, 7.994, 6.606], [3.396, 4.349, 9.371], [2.025, 3.406, 5.572], [4.542, 7.228, 9.117], [2.175, 1.933, 7.622], [3.193, 0.539, 11.294], [8.83, 1.454, 10.716], [0.725, 1.822, 9.714], [2.231, 1.714, 11.878], [5.944, 7.46, 8.298], [6.15, 8.318, 6.919], [4.684, 1.045, 11.547], [9.499, 7.334, 12.492], [10.42, 8.126, 9.657], [2.877, 0.393, 9.72], [8.635, 5.38, 8.034], [1.447, 2.0, 6.165], [7.474, 9.802, 10.858], [6.402, 2.473, 11.161], [7.328, 9.533, 12.439], [8.998, 2.834, 11.554], [1.313, 2.674, 10.945], [1.71, 0.561, 5.444], [4.282, 3.063, 9.693], [5.767, 9.191, 12.672], [3.375, 7.465, 6.402], [9.518, 6.581, 5.824], [7.398, 1.73, 13.953], [7.717, 8.217, 6.499], [4.141, 5.739, 9.793], [3.365, 7.484, 8.028], [2.111, 4.739, 6.548], [1.21, 7.779, 14.417], [8.258, 4.146, 9.009], [6.875, 0.624, 7.559], [3.033, 4.495, 7.843], [9.944, 7.774, 8.112], [7.796, 0.254, 13.368], [0.108, 3.11, 11.915], [5.924, 9.937, 7.011], [8.842, 2.826, 8.258], [9.982, 9.687, 10.008], [4.935, 7.755, 5.947], [0.576, 4.932, 7.046], [10.242, 9.147, 5.918], [1.439, 7.839, 9.895], [8.618, 0.023, 9.958], [5.833, 2.678, 9.642], [5.98, 1.523, 8.551], [9.596, 7.252, 10.849], [4.439, 8.582, 11.997], [8.786, 4.102, 10.548], [8.196, 8.26, 12.914], [1.67, 0.915, 8.775], [10.326, 1.927, 6.288], [8.086, 10.448, 8.404], [2.096, 4.014, 10.366], [9.662, 7.429, 17.4], [1.477, 1.052, 21.883], [10.082, 0.258, 19.982], [1.411, 4.688, 25.551], [6.698, 2.524, 21.274], [8.416, 6.132, 24.021], [7.528, 1.819, 15.524], [8.349, 8.22, 20.12], [10.08, 5.21, 21.425], [4.761, 3.532, 21.701], [6.416, 6.492, 19.693], [6.66, 2.297, 23.545], [10.229, 2.074, 21.242], [1.405, 2.244, 25.488], [6.449, 9.453, 21.102], [3.16, 3.54, 25.127], [1.375, 6.288, 21.861], [6.661, 3.547, 25.132], [9.716, 5.673, 19.574], [4.914, 9.938, 25.548], [2.896, 2.729, 21.365], [10.158, 7.54, 23.53], [2.954, 7.516, 21.274], [8.825, 3.526, 21.316], [4.163, 9.208, 21.287], [8.252, 6.745, 18.627], [1.681, 0.093, 19.941], [6.664, 10.267, 23.734], [8.417, 9.944, 25.545], [6.831, 7.43, 21.396], [3.164, 5.011, 23.736], [8.182, 2.914, 17.869], [8.154, 10.231, 20.097], [10.161, 10.266, 23.724], [4.895, 2.322, 17.422], [3.159, 2.29, 23.54], [3.543, 6.533, 19.649], [4.914, 0.881, 24.025], [10.164, 8.793, 25.114], [1.412, 0.878, 24.013], [10.153, 2.294, 23.534], [2.704, 8.475, 14.593], [1.932, 3.025, 16.821], [3.364, 1.267, 20.086], [8.412, 2.252, 25.497], [4.914, 6.129, 24.024], [3.337, 3.825, 19.542], [3.166, 8.792, 25.118], [6.674, 7.545, 23.539], [3.168, 7.538, 23.535], [3.166, 10.263, 23.727], [4.908, 4.69, 25.556], [2.225, 0.292, 17.999], [4.985, 6.384, 21.867], [1.414, 7.496, 25.483], [5.204, 0.84, 21.875], [6.672, 1.611, 17.546], [3.079, 2.214, 18.165], [8.424, 7.501, 25.496], [6.663, 5.017, 23.742], [8.358, 6.221, 21.957], [8.412, 0.885, 24.019], [1.413, 6.124, 24.017], [4.93, 5.026, 20.239], [4.907, 2.247, 25.501], [1.044, 3.706, 21.579], [4.919, 7.497, 25.494], [8.414, 4.695, 25.552], [10.163, 5.011, 23.731], [1.779, 8.676, 20.22], [6.669, 8.794, 25.124], [10.16, 3.541, 25.123], [1.415, 9.938, 25.538], [3.844, 7.679, 14.365], [9.758, 4.176, 16.679], [4.749, 7.354, 15.253], [7.035, 8.092, 17.427], [5.62, 1.844, 12.09], [5.207, 10.04, 21.413], [3.849, 8.511, 17.571], [5.861, 1.978, 13.413], [1.914, 6.33, 11.653], [7.035, 9.445, 17.439], [0.315, 7.797, 16.793], [1.396, 5.235, 18.287], [8.555, 4.108, 17.302], [8.088, 10.24, 17.964], [1.557, 6.218, 14.347], [8.359, 1.015, 21.785], [0.154, 8.373, 15.503], [0.949, 2.236, 19.514], [4.03, 7.337, 12.954], [7.726, 5.229, 17.334], [5.966, 10.194, 17.04], [6.475, 3.874, 19.891], [1.545, 7.54, 17.233], [10.33, 1.449, 17.237], [7.369, 6.729, 15.175], [0.422, 4.085, 14.568], [6.814, 1.254, 19.628]]}, "structure_after_r2SCAN": {"cell_angstrom": [10.5, 10.5, 31.0], "elements": "Si O Si O O O O O O Si O O O O Si Si O Si O Si O O O O Si O Si Si O O Si O O Si Si Si O O O Si O Si O O O Si Si Si Si O O O O O O O O O O O Si Si O O Si O O Si O O O O O O O Hf Hf O O Hf O O O Hf O O Hf O Hf O O Hf O Hf O O Hf Hf O O Hf O O Hf O O O O Hf Hf Hf O O O O O Hf O Hf O O O O O O O O Hf Hf O O O Hf Hf Hf O O O O O O Hf Hf O B O O O B B Ba O Ba B B Ba B O O O O O O O O O O Ba Ba Ba O", "tags": "000101000011010100011110011110011111011001010010000110010001110111100011112121111121212121212111112212112121222211122122222112111221221212221222111111111111111111111111111", "positions_angstrom": [[9.522, 5.212, 6.667], [1.116, 10.161, 7.877], [8.882, 2.516, 6.66], [3.114, 9.644, 12.015], [2.77, 6.05, 5.834], [8.36, 2.645, 13.07], [8.828, 3.955, 5.883], [6.67, 3.954, 9.233], [2.35, 8.626, 5.952], [1.227, 9.735, 6.287], [0.197, 7.993, 12.912], [9.155, 5.802, 13.136], [7.623, 1.512, 6.393], [4.576, 8.123, 10.46], [9.323, 7.994, 6.606], [3.391, 4.354, 9.374], [2.025, 3.406, 5.572], [4.542, 7.228, 9.117], [2.175, 1.933, 7.622], [3.209, 0.548, 11.262], [8.818, 1.422, 10.702], [0.713, 1.8, 9.714], [2.291, 1.759, 11.84], [5.944, 7.46, 8.298], [6.15, 8.318, 6.919], [4.729, 0.996, 11.422], [9.325, 7.188, 12.407], [10.37, 8.077, 9.68], [2.878, 0.382, 9.693], [8.635, 5.38, 8.034], [1.447, 2.0, 6.165], [7.402, 9.787, 10.836], [6.408, 2.482, 11.152], [7.234, 9.449, 12.408], [8.978, 2.79, 11.561], [1.303, 2.666, 10.937], [1.71, 0.561, 5.444], [4.28, 3.072, 9.69], [5.669, 9.16, 12.667], [3.375, 7.465, 6.402], [9.518, 6.581, 5.824], [7.346, 1.612, 13.948], [7.717, 8.217, 6.499], [4.156, 5.734, 9.78], [3.365, 7.484, 8.028], [2.111, 4.739, 6.548], [0.935, 7.669, 14.392], [8.258, 4.146, 9.009], [6.875, 0.624, 7.559], [3.033, 4.495, 7.843], [9.944, 7.774, 8.112], [7.752, 0.135, 13.36], [0.095, 3.062, 11.917], [5.924, 9.937, 7.011], [8.842, 2.826, 8.258], [9.943, 9.638, 10.034], [4.935, 7.755, 5.947], [0.576, 4.932, 7.046], [10.242, 9.147, 5.918], [1.383, 7.768, 9.93], [8.587, -0.015, 9.974], [5.829, 2.681, 9.639], [5.98, 1.523, 8.551], [9.467, 7.172, 10.759], [4.331, 8.563, 12.005], [8.789, 4.062, 10.546], [8.016, 8.107, 12.809], [1.67, 0.915, 8.775], [10.326, 1.927, 6.288], [8.086, 10.448, 8.404], [2.067, 4.002, 10.324], [9.345, 7.457, 17.446], [1.017, 1.086, 21.854], [9.638, 0.291, 19.971], [0.934, 4.73, 25.525], [6.236, 2.55, 21.267], [7.94, 6.175, 23.995], [7.396, 1.713, 15.512], [7.904, 8.252, 20.114], [9.604, 5.244, 21.43], [4.305, 3.579, 21.685], [5.99, 6.507, 19.66], [6.183, 2.339, 23.519], [9.77, 2.107, 21.229], [0.928, 2.287, 25.462], [5.992, 9.489, 21.061], [2.683, 3.582, 25.101], [0.905, 6.33, 21.81], [6.184, 3.589, 25.105], [9.255, 5.678, 19.567], [4.438, 9.981, 25.521], [2.438, 2.76, 21.352], [9.681, 7.582, 23.504], [2.501, 7.539, 21.256], [8.36, 3.548, 21.304], [3.712, 9.234, 21.273], [7.85, 6.793, 18.635], [1.23, 0.121, 19.926], [6.188, 10.309, 23.708], [7.94, 9.987, 25.519], [6.351, 7.46, 21.378], [2.688, 5.053, 23.709], [7.716, 2.996, 17.795], [7.715, 10.256, 20.093], [9.684, 10.308, 23.698], [4.482, 2.289, 17.364], [2.682, 2.332, 23.513], [3.097, 6.556, 19.621], [4.438, 0.924, 23.999], [9.688, 8.836, 25.087], [0.935, 0.921, 23.986], [9.676, 2.336, 23.508], [2.38, 8.454, 14.532], [1.517, 3.046, 16.806], [2.906, 1.298, 20.07], [7.936, 2.294, 25.471], [4.438, 6.172, 23.998], [2.91, 3.833, 19.498], [2.689, 8.834, 25.091], [6.198, 7.587, 23.513], [2.691, 7.581, 23.509], [2.69, 10.305, 23.701], [4.432, 4.733, 25.529], [1.795, 0.305, 17.977], [4.518, 6.42, 21.83], [0.937, 7.539, 25.457], [4.746, 0.876, 21.838], [6.27, 1.62, 17.566], [2.666, 2.215, 18.14], [7.947, 7.543, 25.47], [6.187, 5.06, 23.716], [7.879, 6.255, 21.926], [7.935, 0.928, 23.993], [0.937, 6.167, 23.991], [4.485, 5.043, 20.21], [4.43, 2.29, 25.475], [0.58, 3.736, 21.548], [4.443, 7.54, 25.468], [7.937, 4.738, 25.526], [9.686, 5.054, 23.705], [1.362, 8.694, 20.151], [6.193, 8.837, 25.097], [9.683, 3.583, 25.097], [0.938, 9.981, 25.512], [3.56, 7.703, 14.379], [9.336, 4.211, 16.602], [4.43, 7.393, 15.296], [6.698, 8.126, 17.358], [5.629, 1.79, 12.038], [4.754, 10.074, 21.387], [3.451, 8.519, 17.629], [5.826, 1.876, 13.362], [1.799, 6.227, 11.713], [6.658, 9.478, 17.381], [-0.039, 7.706, 16.731], [0.968, 5.252, 18.363], [8.134, 4.174, 17.229], [7.682, 10.274, 17.957], [1.377, 6.131, 14.291], [7.893, 1.039, 21.76], [-0.245, 8.17, 15.396], [0.51, 2.265, 19.486], [3.85, 7.355, 12.961], [7.337, 5.314, 17.278], [5.588, 10.208, 16.959], [6.012, 3.866, 19.853], [1.223, 7.442, 17.081], [9.873, 1.476, 17.253], [7.059, 6.764, 15.159], [0.225, 3.999, 14.65], [6.372, 1.27, 19.594]]}, "run_times": ["melt and quench of 2 cells with the learned potential PET-MAD, 64 runs (171 atoms): 2,115 to 7,243 s each on 4 vCPUs (AMD EPYC, Intel Xeon).", "r²SCAN relaxation, 126 runs (171 atoms): 145 to 894 s each on 16 vCPUs (AMD EPYC, Intel Xeon).", "HSE06 single point, 4 runs (171 atoms): 556 to 896 s each on 16 vCPUs (AMD EPYC, Intel Xeon)."]}